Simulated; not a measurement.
{"step": "RuCl2(CO)2* → RuCl(CO)2* + Cl*", "face": "RuAl(100)", "about": "Part of a network of reactions for the thermal atomic layer deposition of RuAl on itself. The slab was cut from the crystal at rev-vdW-DF2's lattice (a = 2.993 Å), and is 8.8 Å thick, with its lowest 57% of atoms held and Al outermost. In rev-vdW-DF2 it had the lowest surface energy of 8 endings of 5 low-index faces that aren't polar, each in its smallest cell, at chemical potentials midway between those of the film's equilibria with its two neighbouring solids. In rev-vdW-DF2's tests of this slab with Cl, CO and an adatom, a finer k-mesh than the energies' moved an energy of adsorption by up to 0.02 eV (0.9%), a wider cell (where the site was the same) by 0.02 eV (0.9%), and more held layers by 0.02 eV (1.2%), where the percentages are of those energies' mean size.", "method": "Plane-wave PAW DFT in our DFT code. rev-vdW-DF2 made the structures and vibrations, from starts that learned potentials proposed, and r²SCAN+rVV10, optB88-vdW and RPBE are single points on those structures. optB88-vdW is close kin to rev-vdW-DF2, so their agreement shows little, and RPBE has no dispersion, so it binds large fragments too weakly. A star marks what is adsorbed. Each fragment is alone in its cell on a clean face, where a film that grows is crowded and rough. Energies are electronic, with no zero-point energy unless they say so. The slab is Al48Ru36, with its lowest 48 atoms held, in a cell of 1.07 nm² by 27.5 Å, with a dipole correction. Its k-mesh is 2×2 shifted for structures and 3×3 for energies, which are extrapolated from a Gaussian smearing of 0.2 eV. Each energy had a search for lower electronic states. rev-vdW-DF2's also tested for a magnet, and the other methods have spin only where it found one. Wavenumbers are with the slab held still, so by the reduced mass the stretch of a bond to one of its atoms is too low, by up to about half where that atom is much the lighter. Reactants and products are each at their lowest found, and apart, from runs that aren't among those timed here. Atoms count as bonded within 1.22 times the sum of their covalent radii plus 0.1 Å, and hollows of different stacking aren't told apart.", "search": "The learned potential PET-MAD began 18 scans and 40 guesses with the bonds half made, and refined the lowest, which it also tried at 24 other places. Another learned potential climbed from 32 copies of the lowest tops. DFT tried 5 of the lowest paths, and a lower one may exist. Moves between sites and conformers are taken to be faster than the step. One calculator jumped between all these structures, which is the likely cause of any warning on its trajectory's energy.", "known_errors": ["Against 15 barriers of small molecules on Ru, Rh, Ir and NiAl, derived from measurements (three are those of functionals that match molecular beams, one of them RPBE), the mean absolute error was 0.41 eV (46% of the mean size) in rev-vdW-DF2, 0.50 (55%) in r²SCAN+rVV10, 0.35 (39%) in optB88-vdW and 0.16 (18%) in RPBE. On average rev-vdW-DF2 put the 7 from the gas 0.56 eV (77%) too low, the 5 splittings on the surface 0.29 eV (31%) too low and the 3 recombinations 0.28 eV (22%) too high. In rev-vdW-DF2, 29 differences between them of over 0.2 eV (0.87 on average) were 58% off, and 86% had the right sign. So rev-vdW-DF2 missed our pass mark (0.2 eV and 25%, with differences under 50% off and 85% right in sign). RPBE met it. Trends between faces are barely tested. No measured case had a halogen, a precursor or a large ligand, or was on Mo or a silicide.", "In all 26 whole reactions that were checked against tabulated enthalpies (of metal halides, carbonyls and RuO₄), all four methods put the way from the gaseous precursor to the film too far uphill, by a mean 1.6 to 1.9 eV a molecule (47% to 57% of the mean size). Their spread doesn't show this error, and how it's shared among the steps is unknown.", "A random 162 steps were searched again on PET-MAD alone, about three times as hard and from another seed. In rev-vdW-DF2 its top was over 0.1 eV lower (about 14% of a typical barrier) in 24, and that much higher in 11. Only 10 of the lower ones were converged saddles that lead to the products, and those were at most 0.5 eV lower.", "As a test of the program alone, VASP made r²SCAN+rVV10 single points on the same structures for 1099 steps of smaller fragments without spin. Its barriers differed from our DFT code's by a mean 0.004 eV (0.6% of their mean size), and by at most 0.03."], "outcome": "The top is a saddle that was converged on DFT's forces, with a negative curvature along its mode. DFT relaxations from its two sides gave the structures before and after it. Those could stop at 0.05 eV/Å, so either may be a shelf and no true minimum.", "top_above_the_reactants_eV": {"rev-vdW-DF2": 0.32, "r²SCAN+rVV10": 0.37, "optB88-vdW": 0.26, "RPBE": -0.08, "range": "0.45 eV, 175% of their mean size (0.11 eV without RPBE)"}, "reaction_energy_eV": {"rev-vdW-DF2": -0.58, "r²SCAN+rVV10": -0.41, "optB88-vdW": -0.66, "RPBE": -1.09, "range": "0.68 eV, 99% of their mean size (0.25 eV without RPBE)", "signs": "agree"}, "rates": {"about": "By transition-state theory, at kT/h over the highest in free energy of the top and the two sides, with no tunnelling, diffusion or count of equivalent paths. Where two fragments meet, a constant is per site, and is to be multiplied by both coverages. The adsorbate's atoms vibrate harmonically on a rigid slab, with imaginary modes and those under 50 cm⁻¹ raised to that, which understates the entropy of what is loosely bound.", "°C": [200, 300, 400], "forward": {"rev-vdW-DF2_zero_point_change_to_the_top_eV": 0.01, "rev-vdW-DF2_prefactor_over_the_top_at_300_°C_per_s": "7.8e+13", "log10_rate_constant_per_s": {"rev-vdW-DF2": [10.3, 11.0, 11.5], "r²SCAN+rVV10": [9.8, 10.5, 11.1], "optB88-vdW": [11.0, 11.5, 11.9], "RPBE": [13.0, 13.1, 13.1], "range": [3.2, 2.6, 2.0], "range_without_RPBE": [1.2, 1.0, 0.8]}}, "backward": {"rev-vdW-DF2_zero_point_change_to_the_top_eV": 0.01, "rev-vdW-DF2_prefactor_over_the_top_at_300_°C_per_s": "9.6e+11", "log10_rate_constant_per_s": {"rev-vdW-DF2": [2.3, 4.0, 5.1], "r²SCAN+rVV10": [3.5, 5.0, 6.0], "optB88-vdW": [2.0, 3.8, 5.0], "RPBE": [-0.5, 1.5, 3.0], "range": [4.0, 3.5, 3.0], "range_without_RPBE": [1.5, 1.2, 1.0]}}}, "in_rev-vdW-DF2": {"apart": {"RuCl2(CO)2*": "Ru to 4 Al and 1 Ru; C to 4 Al and 1 Ru; O to 2 Al; Cl to 1 Al (×2)", "RuCl(CO)2*": "Ru to 4 Al and 1 Ru; Cl to 1 Al", "Cl*": "Cl to 1 Al"}, "along_the_path": {"before": {"eV_against_the_top_on_the_structures_mesh": -0.27, "parting_Ru1–Cl7_Å": 2.59, "bonded": "Ru to 4 Al; Cl to 1 Al (×2)"}, "top": {"eV_against_the_top_on_the_structures_mesh": 0.0, "parting_Ru1–Cl7_Å": 3.54, "bonded": "Ru to 3 Al; C to 1 Al; Cl to 1 Al; Cl to 2 Al"}, "after": {"eV_against_the_top_on_the_structures_mesh": -0.01, "parting_Ru1–Cl7_Å": 3.92, "bonded": "Ru to 3 Al; C to 1 Al; Cl to 1 Al; Cl to 2 Al"}}, "at_the_top": {"bonds_to_the_slab_Å": {"Ru1–Al(s)": [2.49, 2.72, 3.12], "C2–Al(s)": [2.45], "Cl6–Al(s)": [2.27], "Cl7–Al(s)": [2.36, 2.69]}, "own_bonds_Å": {"Ru1–C2": 1.84, "C2–O3": 1.18, "Ru1–C4": 1.88, "C4–O5": 1.16, "Ru1–Cl6": 2.5}, "bader_charge_e": -2.3, "bader_charges_e": {"Ru1": -0.06, "C2": 0.66, "O3": -1.14, "C4": 0.94, "O5": -1.11, "Cl6": -0.74, "Cl7": -0.85}, "work_function_eV": {"clean": 3.36, "with_it": 4.62}, "largest_move_of_a_slab_atom_Å": 0.17, "wavenumbers_cm-1": "46i 24 37 51 72 83 95 100 135 141 217 219 249 399 427 465 500 553 562 1852 1993", "structure_Å": "Ru1 0.00 0.00 1.99; C2 1.81 -0.01 2.32; O3 2.91 -0.10 2.73; C4 -0.04 -1.14 3.49; O5 -0.02 -1.93 4.34; Cl6 -2.46 0.17 2.40; Cl7 -0.13 3.54 2.19; Al(s) 0.06 -1.69 0.16; Al(s) 1.69 0.83 0.02; Al(s) -2.51 0.00 0.13; Al(s) 0.81 4.90 0.08; Al(s) -0.76 2.53 0.15"}}, "notes": ["In RPBE the top lies below the reactants or the products, so the barrier is only the rise to the higher of those."], "run_times": ["a search for a fragment's poses with the learned potential PET-MAD (91 atoms): 644 s on 16 vCPUs (AMD EPYC).", "a search for a step's saddles with the learned potential PET-MAD (91 atoms): 560 s on 16 vCPUs (AMD EPYC).", "rev-vdW-DF2 search for a saddle and its ends in our DFT code, with the learned potential PET-MAD choosing the steps, 2 runs (91 atoms): 388 to 1,101 s each on 16 vCPUs (AMD EPYC).", "rev-vdW-DF2 relaxation of a slab in our DFT code (84 atoms): 28 s on 16 vCPUs (AMD EPYC).", "rev-vdW-DF2 single point on a slab in our DFT code, with a search for lower electronic states, 3 runs (84 to 91 atoms): 16 to 362 s each on 16 vCPUs (AMD EPYC).", "r²SCAN+rVV10 single point on a slab in our DFT code, with a search for lower electronic states, 2 runs (84 to 91 atoms): 105 to 339 s each on 16 vCPUs (AMD EPYC, Intel Xeon).", "optB88-vdW single point on a slab in our DFT code, with a search for lower electronic states, 2 runs (84 to 91 atoms): 30 to 106 s each on 16 vCPUs (AMD EPYC).", "RPBE single point on a slab in our DFT code, with a search for lower electronic states, 2 runs (84 to 91 atoms): 25 to 46 s each on 16 vCPUs (AMD EPYC).", "searches for saddles and their ends with a learned potential, and not DFT (91 atoms): 20 s on one shared H100.", "rev-vdW-DF2 force constants of an adsorbate by finite differences in our DFT code, 2 runs (91 atoms): 382 to 910 s each on 16 vCPUs (AMD EPYC, Intel Xeon)."]}